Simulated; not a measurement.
{"step": "BH2Cl* → BHCl* + H*", "face": "Mo(321)", "about": "Part of a network of reactions for the thermal atomic layer deposition of Mo on itself. The slab was cut from the crystal at rev-vdW-DF2's lattice (a = 3.149 Å), and is 8.2 Å thick, with its lowest 45% of atoms held. It has narrow (110) terraces, between close-packed steps. In rev-vdW-DF2's tests of this slab with Cl, CO and an adatom, a finer k-mesh than the energies' moved an energy of adsorption by up to 0.02 eV (0.9%), a wider cell (where the site was the same) by 0.010 eV (0.5%), and more held layers by 0.007 eV (0.4%), where the percentages are of those energies' mean size.", "method": "Plane-wave PAW DFT in our DFT code. rev-vdW-DF2 made the structures and vibrations, from starts that learned potentials proposed, and r²SCAN+rVV10, optB88-vdW and RPBE are single points on those structures. optB88-vdW is close kin to rev-vdW-DF2, so their agreement shows little, and RPBE has no dispersion, so it binds large fragments too weakly. A star marks what is adsorbed. Each fragment is alone in its cell on a clean face, where a film that grows is crowded and rough. Energies are electronic, with no zero-point energy unless they say so. The slab is Mo66, with its lowest 30 atoms held, in a cell of 1.11 nm² by 22.5 Å, with a dipole correction. Its k-mesh is 2×2 shifted for structures and 3×3 for energies, which are extrapolated from a Gaussian smearing of 0.2 eV. Each energy had a search for lower electronic states. rev-vdW-DF2's also tested for a magnet, and the other methods have spin only where it found one. Wavenumbers are with the slab held still, so by the reduced mass the stretch of a bond to one of its atoms is too low, by up to about half where that atom is much the lighter. Reactants and products are each at their lowest found, and apart, from runs that aren't among those timed here. Free molecules and solids were relaxed in rev-vdW-DF2 too, in cells and meshes of their own, and each method has one cutoff for them and the slab. Atoms count as bonded within 1.22 times the sum of their covalent radii plus 0.1 Å, and hollows of different stacking aren't told apart.", "search": "The learned potential PET-MAD began 18 scans and 40 guesses with the bonds half made, and refined the lowest, which it also tried at 24 other places. Another learned potential climbed from 32 copies of the lowest tops. DFT tried 3 of the lowest paths, and a lower one may exist. Moves between sites and conformers are taken to be faster than the step. One calculator jumped between all these structures, which is the likely cause of any warning on its trajectory's energy.", "known_errors": ["Against 15 barriers of small molecules on Ru, Rh, Ir and NiAl, derived from measurements (three are those of functionals that match molecular beams, one of them RPBE), the mean absolute error was 0.41 eV (46% of the mean size) in rev-vdW-DF2, 0.50 (55%) in r²SCAN+rVV10, 0.35 (39%) in optB88-vdW and 0.16 (18%) in RPBE. On average rev-vdW-DF2 put the 7 from the gas 0.56 eV (77%) too low, the 5 splittings on the surface 0.29 eV (31%) too low and the 3 recombinations 0.28 eV (22%) too high. In rev-vdW-DF2, 29 differences between them of over 0.2 eV (0.87 on average) were 58% off, and 86% had the right sign. So rev-vdW-DF2 missed our pass mark (0.2 eV and 25%, with differences under 50% off and 85% right in sign). RPBE met it. Trends between faces are barely tested. No measured case had a halogen, a precursor or a large ligand, or was on Mo or a silicide.", "A random 162 steps were searched again on PET-MAD alone, about three times as hard and from another seed. In rev-vdW-DF2 its top was over 0.1 eV lower (about 14% of a typical barrier) in 24, and that much higher in 11. Only 10 of the lower ones were converged saddles that lead to the products, and those were at most 0.5 eV lower.", "As a test of the program alone, VASP made r²SCAN+rVV10 single points on the same structures for 1099 steps of smaller fragments without spin. Its barriers differed from our DFT code's by a mean 0.004 eV (0.6% of their mean size), and by at most 0.03."], "outcome": "The top is a saddle that was converged on DFT's forces, with a negative curvature along its mode. DFT relaxations from its two sides gave the structures before and after it. Those could stop at 0.05 eV/Å, so either may be a shelf and no true minimum.", "top_above_the_reactants_eV": {"rev-vdW-DF2": 0.24, "r²SCAN+rVV10": 0.21, "optB88-vdW": 0.37, "RPBE": 0.4, "range": "0.19 eV, 62% of their mean size (0.16 eV without RPBE)"}, "top_above_the_free_molecule_eV": {"rev-vdW-DF2": -2.43, "r²SCAN+rVV10": -2.76, "optB88-vdW": -2.17, "RPBE": -1.6, "range": "1.16 eV, 52% of their mean size (0.59 eV without RPBE)", "signs": "agree"}, "reaction_energy_eV": {"rev-vdW-DF2": -0.29, "r²SCAN+rVV10": -0.34, "optB88-vdW": -0.27, "RPBE": -0.14, "range": "0.20 eV, 77% of their mean size (0.07 eV without RPBE)", "signs": "agree"}, "rates": {"about": "By transition-state theory, at kT/h over the highest in free energy of the top and the two sides, with no tunnelling, diffusion or count of equivalent paths. Where two fragments meet, a constant is per site, and is to be multiplied by both coverages. The adsorbate's atoms vibrate harmonically on a rigid slab, with imaginary modes and those under 50 cm⁻¹ raised to that, which understates the entropy of what is loosely bound.", "°C": [200, 300, 400], "forward": {"rev-vdW-DF2_zero_point_change_to_the_top_eV": -0.16, "rev-vdW-DF2_prefactor_over_the_top_at_300_°C_per_s": "1.7e+13", "log10_rate_constant_per_s": {"rev-vdW-DF2": [12.3, 12.5, 12.7], "r²SCAN+rVV10": [12.7, 12.8, 13.0], "optB88-vdW": [10.9, 11.4, 11.8], "RPBE": [10.6, 11.1, 11.5], "range": [2.1, 1.7, 1.5], "range_without_RPBE": [1.8, 1.4, 1.2]}}, "backward": {"rev-vdW-DF2_zero_point_change_to_the_top_eV": -0.06, "rev-vdW-DF2_prefactor_over_the_top_at_300_°C_per_s": "4.0e+12", "log10_rate_constant_per_s": {"rev-vdW-DF2": [7.5, 8.4, 9.0], "r²SCAN+rVV10": [7.4, 8.3, 9.0], "optB88-vdW": [6.4, 7.5, 8.3], "RPBE": [7.4, 8.3, 9.0], "range": [1.1, 0.9, 0.7], "range_without_RPBE": [1.1, 0.9, 0.7]}}, "from_the_gas": {"about": "Of an ideal gas that is trapped at every collision, and then either leaves or takes this step, on 15 sites a nm².", "collisions_per_site_and_s_at_10_Pa": [12000.0, 11000.0, 9700.0], "log10_chance_per_collision": {"rev-vdW-DF2": [0.0, 0.0, 0.0], "r²SCAN+rVV10": [0.0, 0.0, 0.0], "optB88-vdW": [0.0, 0.0, 0.0], "RPBE": [0.0, 0.0, 0.0], "range": [0.0, 0.0, 0.0], "range_without_RPBE": [0.0, 0.0, 0.0]}}}, "in_rev-vdW-DF2": {"apart": {"BH2Cl*": "B to 3 Mo; H to 1 Mo (×2); Cl to 1 Mo", "BHCl*": "B to 3 Mo; H to 1 Mo; Cl to 2 Mo", "H*": "H to 2 Mo"}, "along_the_path": {"before": {"eV_against_the_top_on_the_structures_mesh": -0.02, "parting_B1–H3_Å": 1.39, "bonded": "B to 4 Mo; H to 2 Mo; H to 1 Mo; Cl to 1 Mo"}, "top": {"eV_against_the_top_on_the_structures_mesh": 0.0, "parting_B1–H3_Å": 1.64, "bonded": "B to 4 Mo; H to 2 Mo (×2); Cl to 1 Mo"}, "after": {"eV_against_the_top_on_the_structures_mesh": -1.21, "parting_B1–H3_Å": 2.89, "bonded": "B to 4 Mo; H to 1 Mo; H to 3 Mo; Cl to 2 Mo"}}, "at_the_top": {"bonds_to_the_slab_Å": {"B1–Mo(s)": [2.22, 2.25, 2.52, 2.61], "H2–Mo(s)": [1.91, 2.1], "H3–Mo(s)": [1.88, 2.13], "Cl4–Mo(s)": [2.61]}, "own_bonds_Å": {"B1–H2": 1.44, "B1–Cl4": 1.92}, "bader_charge_e": -1.08, "bader_charges_e": {"B1": 0.27, "H2": -0.37, "H3": -0.34, "Cl4": -0.65}, "work_function_eV": {"clean": 4.45, "with_it": 4.39}, "d_band_centre_of_the_bonded_atoms_when_clean_eV": -0.21, "largest_move_of_a_slab_atom_Å": 0.11, "wavenumbers_cm-1": "579i 64 134 213 261 399 555 627 884 904 1379 1409", "structure_Å": "B1 0.00 0.00 0.33; H2 1.30 -0.62 0.39; H3 0.71 1.41 0.75; Cl4 -0.80 -0.61 1.96; Mo(s) -1.15 0.32 -1.54; Mo(s) 0.89 -1.58 -1.43; Mo(s) 1.82 0.87 -0.66; Mo(s) -1.09 -2.35 0.04; Mo(s) -0.18 2.74 -0.66"}}, "notes": ["Past the top further bonds part, to give BH* + Cl* + H*, so the path doesn't end at the equation's products, and any backward rate follows only from detailed balance.", "No barrier was sought between the gas and its adsorbed state."], "run_times": ["a search for a fragment's poses with the learned potential PET-MAD (70 atoms): 137 s on 16 vCPUs (AMD EPYC).", "a search for a step's saddles with the learned potential PET-MAD (70 atoms): 1,045 s on 16 vCPUs (Intel Xeon).", "rev-vdW-DF2 search for a saddle and its ends in our DFT code, with the learned potential PET-MAD choosing the steps (70 atoms): 1,566 s on 16 vCPUs (Intel Xeon).", "rev-vdW-DF2 relaxation of a slab in our DFT code (66 atoms): 29 s on 16 vCPUs (AMD EPYC).", "rev-vdW-DF2 single point on a slab in our DFT code, with a search for lower electronic states, 3 runs (66 to 70 atoms): 15 to 472 s each on 16 vCPUs (AMD EPYC, Intel Xeon).", "r²SCAN+rVV10 single point on a slab in our DFT code, with a search for lower electronic states, 2 runs (66 to 70 atoms): 109 to 205 s each on 16 vCPUs (AMD EPYC, Intel Xeon).", "optB88-vdW single point on a slab in our DFT code, with a search for lower electronic states, 2 runs (66 to 70 atoms): 31 to 52 s each on 16 vCPUs (AMD EPYC).", "RPBE single point on a slab in our DFT code, with a search for lower electronic states, 2 runs (66 to 70 atoms): 29 to 121 s each on 16 vCPUs (AMD EPYC, Intel Xeon).", "searches for saddles and their ends with a learned potential, and not DFT (70 atoms): 16 s on one shared H100.", "rev-vdW-DF2 force constants of an adsorbate by finite differences in our DFT code (70 atoms): 1,162 s on 16 vCPUs (Intel Xeon)."]}